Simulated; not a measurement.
{"property": "capture of carriers at a defect's level", "host": "α-Al₂O₃", "formula": "Al2O3", "space_group": "R-3c", "defect": "F on a site of O next to N on a site of O", "symbol": "F_O–N_O", "level": "(-1/-2)", "method": "Every value is calculated by DFT, and not measured, in our plane-wave PAW DFT code. Each is under its method's name: the screened hybrid HSE06; DD-r²SCAN, which is r²SCAN with a share of 1/ε∞ = 0.322 of unscreened exact exchange; the middle-range hybrid HISS; or plain r²SCAN, whose gap is too narrow. The cell has 190 sites, on r²SCAN's lattice, with one mean-value k-point and smooth cutoffs centred on 510 eV (HSE06 and HISS) and 570 eV (DD-r²SCAN and r²SCAN). Each charge's start came from a search of many sites, shapes and spins in r²SCAN and HSE06, on an earlier build. HSE06 relaxed those starts. To find two states that a downhill path joins, one charge's structure is then given the other charge and relaxed. Each method relaxed both states at those spins, and followed each along the line through the minima, with closed shells kept unpolarised. Lower electronic states were searched for at both minima's structures, and not at the other points. The points take a looser SCF tolerance than the default, which moved a test's energy by under 0.2 meV. Where the carrier leaves its orbital on the defect, the difference of the two curves is extended as a straight line. Levels have Kumagai and Oba's correction (Phys. Rev. B 89, 195205), and count from that method's own band edges. The ions beyond the cell are added, as a second vibration that a point charge displaces, to the relaxation energies, Huang–Rhys factors, light, barriers and cross-sections. Cross-sections follow Alkauskas, Yan and Van de Walle (Phys. Rev. B 90, 075202), on each method's anharmonic curves. All take HSE06's electron–phonon coupling with the bands within 26 meV of the edge, uncorrected for the cell's charge, and a point charge's Sommerfeld factor at HSE06's harmonic mean mass. That analysis is by our own code. There is no spin–orbit coupling, dispersion term, vibrational entropy or narrowing of the gap by vibrations.", "lab_check": {"result": "This kind missed most of the marks that were set before it was compared with measurements. Only its levels passed. The figures are HSE06's, mostly for Si, Ge and GaN, and no gate oxide or silicon nitride was checked.", "levels": "Passed in HSE06 and DD-r²SCAN, and missed in the other two. 55 of 57 were found, and missed by 0.13 eV on average (10% of the gap), and by up to 0.67. DD-r²SCAN's missed by 0.13, HISS's by 0.18 and r²SCAN's by 0.28. Differences within a host missed by 0.14 eV, which is 90% of their mean size, though those over 0.2 eV had the right sign in 93% of pairs. The only three in oxides (Ga₂O₃ and ZnO) were all about 0.4 eV too shallow (34 to 71% of their depth). HSE06's gaps of GaN and AlN are 8% too narrow, and the other hybrids' 5 to 16% too wide. Oxides' gaps may be further off.", "relaxation_energies": "Missed. 20 were too large by 0.17 eV on average (53% of the measured mean), as an offset and not a factor, and the other hybrids' were larger still. In GaN about 0.07 eV of that comes from how the measured ones are defined. Changes within a host were good to 28%, and those over 0.1 eV had the right sign in 96% of pairs. Ten phonon energies were 37% too low, largely as they leave out the ions beyond the cell.", "light": "Missed. All 16 energies were too low, by 0.45 eV on average (17%; DD-r²SCAN's missed by 12% and HISS's by 11%) and by up to 1.3 in ZnO, though changes over 0.2 eV within a host all had the right sign. Ten widths in GaN were within 11% on average, but their order was unreliable.", "cross_sections": "Missed badly. 30 of 44 got a value. The 16 that release under three times their relaxation energy were off by a median factor of 10, and by up to 10⁵. The other 14 were off by a median factor of about 6,000, and by up to 10¹⁰ or more, nearly all too low, as were all 7 at attractive centres.", "barriers": "Missed. The cross-sections' own had a value for only 11, which missed by 0.02 eV on average, or as much as their size. Of the 16 classical barriers on the curves, 8 were under 0.1 eV, and the rest were 0.12 to 2.3 eV. So a high barrier or a small cross-section here doesn't show that the real capture is slow."}, "known_error": "A random sample, of 69 levels of 25 defects, was repeated in HSE06 in a cell about twice as large, at one k-point. In gaps over 2 eV the levels moved by 0.3% of the gap on average, the relaxation energies by 1.5% of their mean and the barriers by 5% of theirs. In narrower gaps those were 1.3%, 7% and 27%, the last mostly in a few cases. Cross-sections typically moved under twofold, but at worst by over 10⁵ (in Ge). By the later, fuller set of those repeats, about one in nine distances between the minima, and one in seven Huang–Rhys factors, moved by 10% or more. Searching 26 crossings in all coordinates changed their barriers by about 20% of their mean, and lowered 5 by over 0.1 eV. In a small cell, VASP's HSE06 repeated 172 sums of the two relaxation energies to 0.3% of their mean in the wider gaps, and to 0.5% in the narrower. In one more it ended in another electronic state, and was 55% higher. A barrier that rests on an extended curve is rough. Searching 61 defects again, with three times the random moves, found a lower state at 7 of their 183 stable charges (4%).", "definitions": "Q is the mass-weighted distance along the straight line from the higher charge's minimum (x = 0) to the lower's (x = 1). A charge's relaxation energy is its energy at the other's structure above its own minimum. Its phonon energy is from the cell's curvature along Q about that minimum, and its Huang–Rhys factor counts the phonons in its relaxation. A barrier on the curves is the least classical energy at which the two states meet, with the carrier at its band's edge. Tunnelling or a crossing off the line can make a real activation energy far lower, and a repulsive centre's field adds to it. Marcus's is (released − λ)²/4λ, for the mean relaxation energy λ, where the two are within twofold. A capture is inverted if it releases more than the final charge's relaxation energy. Light's energies are vertical ones, between the level and that band's edge. They're given where they lie in the gap and both charges keep the carrier on the defect, and don't show that it glows. A width is at half height, for a Gaussian. It takes one vibration along the line for all those in the cell, and so is narrower than they would give wherever soft and stiff ones both take part. A cross-section is for direct capture by many phonons alone, into one final structure, and is the coefficient over √(3kT/m), with the density-of-states mass. It leaves out capture through excited or hydrogen-like states, other vibrations, Auger capture and light, so a real one can be far larger. The carrier is taken to be in its band, though many oxides trap holes by themselves. A host's atom between the sites, with an empty site beside it, has sometimes just swung aside by about 1 Å, with its bonds whole. A small v is a vacancy.", "notes_with_values_in_HSE06_unless_they_name_another_method": ["Some of these results are doubtful; see the notes after them."], "band_gap_eV": {"HSE06": 8.11, "DD-r²SCAN": 10.15, "HISS": 9.45, "r²SCAN": 7.15}, "level_above_valence_band_eV": {"HSE06": 8.14, "DD-r²SCAN": 9.38, "HISS": 8.92, "r²SCAN": 7.52}, "distance_between_the_minima_u½Å": {"HSE06": 3.19, "DD-r²SCAN": 3.4, "HISS": 3.55, "r²SCAN": 3.18}, "longest_move_of_an_atom_Å": {"HSE06": 0.36, "DD-r²SCAN": 0.45, "HISS": 0.45, "r²SCAN": 0.36}, "part_of_each_relaxation_energy_from_ions_beyond_the_cell_eV": 0.39, "states": [{"charge": -1, "net_spin_μB": 1, "structure_in_HSE06": "One F lies 0.47 Å from a 4-fold site of O, with 3 Al at 1.74 to 2.10 Å. One N lies on a 4-fold site of O, with 4 Al at 1.83 to 1.90 Å. Those two atoms are 2.62 Å apart.", "relaxation_energy_eV": {"HSE06": 2.01, "DD-r²SCAN": 2.31, "HISS": 2.34, "r²SCAN": 1.97}, "phonon_energy_meV": {"HSE06": 36, "DD-r²SCAN": 40, "HISS": 39, "r²SCAN": 35}, "Huang_Rhys_factor": {"HSE06": 48.0, "DD-r²SCAN": 52.0, "HISS": 54.0, "r²SCAN": 48.0}}, {"charge": -2, "net_spin_μB": 0, "structure_in_HSE06": "One F lies 0.65 Å from a 4-fold site of O, with 3 Al at 1.69 to 2.15 Å. One N lies on a 4-fold site of O, with 4 Al at 1.82 to 1.91 Å. Those two atoms are 2.67 Å apart.", "relaxation_is_a_rough_one_from_an_extended_curve_in": "DD-r²SCAN and HISS", "relaxation_energy_eV": {"HSE06": 1.18, "DD-r²SCAN": 1.75, "HISS": 1.82, "r²SCAN": 0.96}, "phonon_energy_meV": {"HSE06": 38, "DD-r²SCAN": 40, "HISS": 40, "r²SCAN": 37}, "Huang_Rhys_factor": {"HSE06": 24.0, "DD-r²SCAN": 38.0, "HISS": 39.0, "r²SCAN": 19.0}}], "electron_capture": {"reaction": "F_O–N_O(-1) + e⁻ → F_O–N_O(-2)", "centre": "repulsive", "energy_released_eV": {"HSE06": -0.03, "DD-r²SCAN": 0.77, "HISS": 0.53, "r²SCAN": -0.37}, "Marcus's_barrier_eV": {"HSE06": 0.41, "DD-r²SCAN": 0.2, "HISS": 0.29}, "absorbed_light_that_frees_the_carrier_eV": {"HSE06": 1.99, "DD-r²SCAN": 3.08, "HISS": 2.86, "r²SCAN": 1.6}, "direct_multiphonon_cross_section_at_300_K_cm²": {"HSE06": 1.3e-22, "DD-r²SCAN": 1e-17, "HISS": 8.8e-20, "r²SCAN": "under 1e-24"}, "its_range_among_the_hybrids_in_decades": 4.9, "in_HSE06": {"coupling_eV_per_u½Å": 0.21, "coupling_taken_at": "F_O–N_O(-2)", "Sommerfeld_factor_at_300_K": 0.011, "coefficient_at_300_K_cm³_per_s": 2.4e-15, "cross_section_cm²": {"150 K": "under 1e-24", "450 K": 3e-20}, "its_activation_energy_near_300_K_eV": 0.4}}, "hole_capture": {"reaction": "F_O–N_O(-2) + h⁺ → F_O–N_O(-1)", "centre": "attractive", "energy_released_eV": {"HSE06": 8.14, "DD-r²SCAN": 9.38, "HISS": 8.92, "r²SCAN": 7.52}, "barrier_on_the_curves_eV": {"HSE06": "over 2.5", "DD-r²SCAN": "over 2.5", "HISS": "over 2.5", "r²SCAN": "over 2.5"}, "Marcus's_barrier_eV": {"HSE06": "over 2.5", "DD-r²SCAN": "over 2.5", "HISS": "over 2.5"}, "emitted_light_eV": {"HSE06": 6.13, "DD-r²SCAN": 7.07, "HISS": 6.58, "r²SCAN": 5.55}, "its_width_at_0_K_eV": {"HSE06": 0.76, "DD-r²SCAN": 0.79, "HISS": 0.78, "r²SCAN": 0.77}, "doubts_on_the_cross_section": "In HSE06 the capture releases over three times its relaxation energy, where one vibration gives far too little, and other routes usually take over. An attractive centre often captures much faster through its hydrogen-like states.", "direct_multiphonon_cross_section_at_300_K_cm²": {"HSE06": "under 1e-24", "DD-r²SCAN": "under 1e-24", "HISS": "under 1e-24", "r²SCAN": "under 1e-24"}, "in_HSE06": {"coupling_eV_per_u½Å": 0.0066, "coupling_taken_at": "F_O–N_O(-2)", "Sommerfeld_factor_at_300_K": 31.0}}, "agreement_between_methods": {"the_level_lies": {"outside the gap": "HSE06 and r²SCAN", "in the gap's upper half": "DD-r²SCAN and HISS"}, "the_lower_barrier_on_the_curves_is": {"the electron's": "HSE06, DD-r²SCAN, HISS and r²SCAN"}, "the_electron's_capture_is": {"not inverted": "HSE06, DD-r²SCAN, HISS and r²SCAN"}, "the_hole's_capture_is": {"inverted": "HSE06, DD-r²SCAN, HISS and r²SCAN"}, "range_of_λ_among_the_hybrids_as_percent_of_its_mean": 25}, "atoms_in_HSE06": {"orbital_that_takes_the_carrier": "By Löwdin's projections at x = 0.5 and one k-point, which can make like atoms differ, it has 45% on Al6 (mostly s), 8% on Al4 (mostly p) and 5% on O4 (mostly p), and 6% on the half of the atoms that is furthest from the defect.", "bonds_and_near_distances_that_change_most_Å_from_-1_to_-2": ["O1–Al4 2.148 → 2.515", "O4–Al6 2.121 → 2.460", "Al4–O3 1.840 → 2.082", "Al6–O5 2.095 → 2.269", "Al5–F1 1.967 → 1.828", "Al7–O4 1.820 → 1.722"], "columns": "atom | place at x = 0, in Å from the defect's middle | move to x = 1, in Å | moments at x = 0 and 1, in μB | Bader charges likewise", "nearest_atoms": ["F1 | -1.22 0.47 -0.04 | -0.06 -0.11 -0.21 | 0.11 0.00 | -1.01 -1.00", "N1 | 1.22 -0.47 0.04 | 0.00 -0.02 -0.02 | 0.02 0.00 | -2.43 -2.44", "Al1 | -2.68 0.88 -0.91 | -0.05 0.01 -0.04 | 0.02 0.00 | 2.59 2.59", "Al2 | 2.18 0.87 -0.75 | -0.02 0.00 0.00 | 0.02 0.00 | 2.57 2.57", "Al3 | 2.19 -1.83 0.82 | -0.06 0.00 0.03 | 0.01 0.00 | 2.56 2.56", "Al4 | -0.05 -0.48 1.41 | 0.04 0.36 -0.01 | 0.04 0.00 | 2.57 2.48", "Al5 | -0.12 -0.56 -1.29 | -0.03 -0.05 -0.01 | 0.02 0.00 | 2.58 2.58", "O1 | -0.92 -1.85 0.00 | -0.03 -0.06 -0.11 | 0.00 0.00 | -1.72 -1.71", "O2 | -1.82 -0.39 -2.19 | -0.03 -0.03 -0.11 | 0.00 0.00 | -1.72 -1.71", "Al6 | -0.06 2.40 0.85 | -0.03 -0.05 -0.08 | 0.38 0.00 | 2.04 1.27", "O3 | 0.78 -1.89 2.25 | 0.02 0.04 -0.01 | 0.00 0.00 | -1.73 -1.73", "O4 | 0.60 1.00 2.31 | 0.11 -0.08 0.31 | 0.05 0.00 | -1.76 -1.75", "O5 | -1.62 2.29 2.24 | -0.07 0.07 0.14 | 0.04 0.00 | -1.74 -1.75", "Al7 | 2.25 0.88 3.06 | 0.09 0.00 0.09 | 0.01 0.00 | 2.58 2.58"]}, "curves_in_HSE06": {"columns": "x | Q in u½Å | the cell's energy in eV above its own minimum, of F_O–N_O(-1) | of F_O–N_O(-2). Brackets mark a point that the curve leaves out, as one charge's electrons are changing their state there or before it, and a dash one that wasn't obtained.", "points": ["-1.16 | -3.69 | 2.655 | (3.347)", "-0.88 | -2.81 | 1.430 | (2.158)", "-0.60 | -1.90 | 0.618 | (1.426)", "-0.30 | -0.96 | 0.150 | (1.027)", "0.00 | 0.00 | 0.000 | (0.786)", "0.25 | 0.80 | 0.098 | 0.579", "0.50 | 1.60 | 0.391 | 0.327", "0.75 | 2.39 | 0.890 | 0.098", "1.00 | 3.19 | 1.619 | 0.000", "1.31 | 4.18 | 2.886 | 0.196", "1.53 | 4.89 | 4.070 | 0.623", "1.78 | 5.67 | 5.647 | 1.421", "2.02 | 6.46 | 7.547 | 2.619"]}, "host_crystal": {"primitive_cell_Å": ["-4.7596 0.0000 0.0000", "2.3798 -4.1219 0.0000", "-2.3798 1.3740 4.3321"], "supercell_matrix": [[-2, -3, -1], [0, 2, -1], [3, 0, -1]], "nearest_image_Å": 12.7, "means_over_directions_in_r²SCAN": {"optical_permittivity": 3.1, "static_permittivity": 10.1, "mean_longitudinal_optical_phonon_meV": 108}, "masses_of_one_band_and_valley_in_HSE06": {"electron": {"density_of_states": 0.38, "harmonic_mean": 0.38}, "hole": {"density_of_states": 2.1, "harmonic_mean": 0.9}}}, "notes_on_the_results": {"notes_with_values_in_HSE06_unless_they_name_another_method": ["F_O–N_O(-1) is never the lowest charge (a negative U), by at least 0.68 eV: 0 and -2 are equal at 7.91 eV from the valence band's edge.", "This F_O–N_O(-2) lies 0.91 eV above the lowest that was found at that charge, and so is metastable. The level between the two charges' lowest states is at 7.23 eV from the valence band's edge.", "At the other charge's structure F_O–N_O(-2) has a lower electronic state than the one whose values are given: by 0.09 eV in HSE06 (net spin 0 μB) and 0.13 eV in r²SCAN (net spin 0 μB).", "In the search for starts this pair at -2 lay above its separated parts at every Fermi level, so there it isn't bound, and would last only while they can't move.", "In HSE06 and r²SCAN the level lies outside the gap, so one of the two charges would give up its carrier to a band.", "In HSE06 the relaxation energy of F_O–N_O(-2) is from a calculated point that the curves leave out, where the carrier has partly spread. The extended curve passes above it, at 1.30 eV, since the spreading lowers that point and the extension can overshoot.", "In r²SCAN the relaxation energy of F_O–N_O(-2) is from a calculated point that the curves leave out, where the carrier has partly spread. The extended curve passes above it, at 1.42 eV, since the spreading lowers that point and the extension can overshoot."]}, "run_times": ["HSE06 relaxation and search for lower electronic states in our DFT code, 4 runs (190 atoms): 21 to 31 s each on one H100.", "HSE06 in our DFT code: both charges' relaxations, the points of both curves, and the searches for lower electronic states (190 atoms): 180 s on one H100.", "HSE06 relaxation of the perfect supercell, and band edges in the primitive cell, in our DFT code (190 atoms): 22 s on one H200.", "HSE06 electron–phonon couplings with the band edges in our DFT code (190 atoms): 104 s on one H100.", "DD-r²SCAN in our DFT code: both charges' relaxations, the points of both curves, and the searches for lower electronic states (190 atoms): 287 s on one H100.", "DD-r²SCAN relaxation of the perfect supercell, and band edges in the primitive cell, in our DFT code (190 atoms): 15 s on one H100.", "HISS in our DFT code: both charges' relaxations, the points of both curves, and the searches for lower electronic states (190 atoms): 239 s on one H100.", "HISS relaxation of the perfect supercell, and band edges in the primitive cell, in our DFT code (190 atoms): 28 s on one H200.", "r²SCAN in our DFT code: both charges' relaxations, the points of both curves, and the searches for lower electronic states (190 atoms): 660 s on 32 vCPUs (Intel Xeon 6975P-C).", "r²SCAN relaxation of the perfect supercell, and band edges in the primitive cell, in our DFT code (190 atoms): 20 s on 32 vCPUs (Intel Xeon)."]}